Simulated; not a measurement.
{"step": "Ti(N(CH3)2)2Cl* → Ti(N(CH3)2)2* + Cl*", "face": "Ti₅Si₃(0001)", "about": "Part of a network of reactions for the thermal atomic layer deposition of Ti5Si3 on itself. The slab was cut from the crystal at rev-vdW-DF2's lattice (a = 7.444, c = 5.105 Å), and is 7.7 Å thick, with its lowest 53% of atoms held and Si and Ti outermost. In rev-vdW-DF2 it had the lowest surface energy of 13 endings of 3 low-index faces that aren't polar, each in its smallest cell, at chemical potentials midway between those of the film's equilibria with its two neighbouring solids. It's a magnet in rev-vdW-DF2, with up to 0.3 μB on an atom, and the learned potentials that proposed its structures take no spin. In rev-vdW-DF2's tests of this slab with Cl, CO and an adatom, a finer k-mesh than the energies' moved an energy of adsorption by up to 0.005 eV (0.2%), and more held layers by 0.08 eV (3.8%), where the percentages are of those energies' mean size. The moments lie in the slab's held underside, and the calculated crystal has none. They vary by a few μB a cell with the method and the k-mesh, at little cost in energy. r²SCAN+rVV10 would make the clean slab a stronger magnet, and 10 meV an atom lower than without spin, but that state isn't used.", "method": "Plane-wave PAW DFT in our DFT code. rev-vdW-DF2 made the structures and vibrations, from starts that learned potentials proposed, and r²SCAN+rVV10, optB88-vdW and RPBE are single points on those structures. optB88-vdW is close kin to rev-vdW-DF2, so their agreement shows little, and RPBE has no dispersion, so it binds large fragments too weakly. A star marks what is adsorbed. Each fragment is alone in its cell on a clean face, where a film that grows is crowded and rough. Energies are electronic, with no zero-point energy unless they say so. The slab is Ti54Si36, with its lowest 48 atoms held, in a cell of 1.44 nm² by 25 Å, with a dipole correction. Its k-mesh is 2×2 shifted for structures and 3×3 shifted for energies, which are extrapolated from a Gaussian smearing of 0.2 eV. Each energy had a search for lower electronic states. rev-vdW-DF2's also tested for a magnet, and the other methods have spin only where it found one. Wavenumbers are with the slab held still, so by the reduced mass the stretch of a bond to one of its atoms is too low, by up to about half where that atom is much the lighter. Reactants and products are each at their lowest found, and apart, from runs that aren't among those timed here. Atoms count as bonded within 1.22 times the sum of their covalent radii plus 0.1 Å, and hollows of different stacking aren't told apart.", "search": "The learned potential PET-MAD began 18 scans and 40 guesses with the bonds half made, and refined the lowest, which it also tried at 24 other places. Another learned potential climbed from 32 copies of the lowest tops. DFT tried 3 of the lowest paths, and a lower one may exist. Moves between sites and conformers are taken to be faster than the step. One calculator jumped between all these structures, which is the likely cause of any warning on its trajectory's energy.", "known_errors": ["Against 15 barriers of small molecules on Ru, Rh, Ir and NiAl, derived from measurements (three are those of functionals that match molecular beams, one of them RPBE), the mean absolute error was 0.41 eV (46% of the mean size) in rev-vdW-DF2, 0.50 (55%) in r²SCAN+rVV10, 0.35 (39%) in optB88-vdW and 0.16 (18%) in RPBE. On average rev-vdW-DF2 put the 7 from the gas 0.56 eV (77%) too low, the 5 splittings on the surface 0.29 eV (31%) too low and the 3 recombinations 0.28 eV (22%) too high. In rev-vdW-DF2, 29 differences between them of over 0.2 eV (0.87 on average) were 58% off, and 86% had the right sign. So rev-vdW-DF2 missed our pass mark (0.2 eV and 25%, with differences under 50% off and 85% right in sign). RPBE met it. Trends between faces are barely tested. No measured case had a halogen, a precursor or a large ligand, or was on Mo or a silicide.", "In all 26 whole reactions that were checked against tabulated enthalpies (of metal halides, carbonyls and RuO₄), all four methods put the way from the gaseous precursor to the film too far uphill, by a mean 1.6 to 1.9 eV a molecule (47% to 57% of the mean size). Their spread doesn't show this error, and how it's shared among the steps is unknown.", "A random 162 steps were searched again on PET-MAD alone, about three times as hard and from another seed. In rev-vdW-DF2 its top was over 0.1 eV lower (about 14% of a typical barrier) in 24, and that much higher in 11. Only 10 of the lower ones were converged saddles that lead to the products, and those were at most 0.5 eV lower.", "As a test of the program alone, VASP made r²SCAN+rVV10 single points on the same structures for 1099 steps of smaller fragments without spin. Its barriers differed from our DFT code's by a mean 0.004 eV (0.6% of their mean size), and by at most 0.03."], "outcome": "The top is a saddle that was converged on DFT's forces, with a negative curvature along its mode. DFT relaxations from its two sides gave the structures before and after it. Those could stop at 0.05 eV/Å, so either may be a shelf and no true minimum.", "top_above_the_reactants_eV": {"rev-vdW-DF2": 0.49, "r²SCAN+rVV10": 0.55, "optB88-vdW": 0.54, "RPBE": 0.56, "range": "0.07 eV, 13% of their mean size (0.06 eV without RPBE)"}, "reaction_energy_eV": {"rev-vdW-DF2": -0.44, "r²SCAN+rVV10": -0.42, "optB88-vdW": -0.32, "RPBE": -0.17, "range": "0.27 eV, 80% of their mean size (0.12 eV without RPBE)", "signs": "agree"}, "rates": {"about": "By transition-state theory, at kT/h over the highest in free energy of the top and the two sides, with no tunnelling, diffusion or count of equivalent paths. Where two fragments meet, a constant is per site, and is to be multiplied by both coverages. The adsorbate's atoms vibrate harmonically on a rigid slab, with imaginary modes and those under 50 cm⁻¹ raised to that, which understates the entropy of what is loosely bound.", "°C": [200, 300, 400], "forward": {"rev-vdW-DF2_zero_point_change_to_the_top_eV": -0.06, "rev-vdW-DF2_prefactor_over_the_top_at_300_°C_per_s": "5.2e+12", "log10_rate_constant_per_s": {"rev-vdW-DF2": [8.2, 9.0, 9.6], "r²SCAN+rVV10": [7.5, 8.5, 9.1], "optB88-vdW": [7.6, 8.5, 9.2], "RPBE": [7.5, 8.4, 9.0], "range": [0.7, 0.6, 0.6], "range_without_RPBE": [0.7, 0.5, 0.5]}}, "backward": {"rev-vdW-DF2_zero_point_change_to_the_top_eV": 0.01, "rev-vdW-DF2_prefactor_over_the_top_at_300_°C_per_s": "1.2e+13", "log10_rate_constant_per_s": {"rev-vdW-DF2": [3.0, 4.8, 6.1], "r²SCAN+rVV10": [2.7, 4.5, 5.8], "optB88-vdW": [3.8, 5.5, 6.6], "RPBE": [5.3, 6.6, 7.6], "range": [2.6, 2.1, 1.8], "range_without_RPBE": [1.1, 1.0, 0.8]}}}, "in_rev-vdW-DF2": {"apart": {"Ti(N(CH3)2)2Cl*": "Ti to 3 Si and 4 Ti; N to 1 Ti (×2); Cl to 1 Ti", "Ti(N(CH3)2)2*": "Ti to 3 Si and 3 Ti; C to 1 Ti; H to 1 Ti; N to 1 Ti (×2)", "Cl*": "Cl to 3 Ti"}, "along_the_path": {"before": {"eV_against_the_top_on_the_structures_mesh": -0.48, "parting_Ti1–Cl20_Å": 2.47, "bonded": "Ti to 3 Si and 4 Ti; N to 1 Ti (×2); C to 1 Ti; H to 1 Ti; Cl to 1 Ti"}, "top": {"eV_against_the_top_on_the_structures_mesh": 0.0, "parting_Ti1–Cl20_Å": 3.47, "bonded": "Ti to 3 Si and 4 Ti; N to 1 Ti (×2); C to 1 Ti; H to 1 Ti; Cl to 1 Ti"}, "after": {"eV_against_the_top_on_the_structures_mesh": -0.91, "parting_Ti1–Cl20_Å": 4.61, "bonded": "Ti to 3 Si and 3 Ti; N to 1 Ti (×2); C to 1 Ti; H to 1 Ti; Cl to 3 Ti"}}, "at_the_top": {"bonds_to_the_slab_Å": {"Ti1–Si(s)": [2.56, 2.83, 2.89], "Ti1–Ti(s)": [2.62, 2.9, 2.97, 3.38], "N6–Ti(s)": [2.17], "C11–Ti(s)": [2.51], "H14–Ti(s)": [2.03], "N15–Ti(s)": [2.18], "Cl20–Ti(s)": [2.35]}, "own_bonds_Å": {"Ti1–N6": 2.12, "C2–N6": 1.48, "N6–C7": 1.48, "C11–H14": 1.19, "Ti1–N15": 2.09, "C11–N15": 1.44, "N15–C16": 1.48}, "bader_charge_e": -0.58, "bader_charges_e": {"Ti1": 1.37, "C2": 0.28, "N6": -1.18, "C7": 0.29, "C11": 0.28, "N15": -1.17, "C16": 0.29, "Cl20": -0.7}, "work_function_eV": {"clean": 4.54, "with_it": 3.82}, "d_band_centre_of_the_bonded_atoms_when_clean_eV": 1.02, "moment_of_the_cell_μB": {"clean": 2.07, "with_it": 2.4}, "largest_move_of_a_slab_atom_Å": 0.34, "wavenumbers_cm-1": "89i 67 85 88 91 116 125 136 159 175 194 204 216 230 245 257 262 282 305 324 362 386 485 500 877 879 1005 1023 1061 1078 1080 1100 1109 1118 1178 1188 1297 1378 1396 1403 1415 1421 1426 1431 1437 1442 1448 1484 1969 2859 2868 2897 2911 2924 2932 2956 2988 2991 3005 3005", "structure_Å": "Ti1 0.00 0.00 1.33; C2 1.66 -1.81 3.06; H3 1.35 -1.42 4.05; H4 2.11 -2.81 3.22; H5 2.44 -1.15 2.65; N6 0.50 -1.89 2.15; C7 -0.59 -2.58 2.88; H8 -0.91 -2.00 3.77; H9 -0.24 -3.57 3.25; H10 -1.45 -2.76 2.23; C11 -2.99 0.22 2.37; H12 -3.62 0.78 3.08; H13 -2.92 -0.84 2.67; H14 -3.68 0.18 1.40; N15 -1.72 0.86 2.13; C16 -1.53 2.07 2.97; H17 -1.54 1.80 4.04; H18 -0.56 2.53 2.73; H19 -2.32 2.82 2.77; Cl20 2.15 2.57 2.22; Ti(s) 0.30 0.10 -1.27; Ti(s) 2.40 1.95 -0.04; Ti(s) 0.75 -2.61 0.12; Ti(s) -2.40 1.02 0.07; Si(s) 2.42 -0.70 -0.09; Si(s) -1.52 -1.35 -0.23; Si(s) -0.13 2.36 -0.24"}}, "doubts": ["Some of these results are doubtful; see the notes after them."], "notes_on_the_results": {"doubts": ["Ti(N(CH3)2)2Cl* has no spin in r²SCAN+rVV10, which would make the slab a stronger magnet. Its energy includes rev-vdW-DF2's change with spin less the clean slab's, of -0.04 eV.", "Ti(N(CH3)2)2Cl* had the program's warning on its electronic state: unconfirmed state.", "Ti(N(CH3)2)2* has no spin in r²SCAN+rVV10, which would make the slab a stronger magnet. Its energy includes rev-vdW-DF2's change with spin less the clean slab's, of -0.04 eV.", "Ti(N(CH3)2)2* had the program's warning on its electronic state: unconfirmed state.", "Cl* has no spin in r²SCAN+rVV10, which would make the slab a stronger magnet. Its energy includes rev-vdW-DF2's change with spin less the clean slab's, of -0.03 eV.", "Cl* had the program's warning on its electronic state: unconfirmed state.", "The top has no spin in r²SCAN+rVV10, which would make the slab a stronger magnet. Its energy includes rev-vdW-DF2's change with spin less the clean slab's, of -0.02 eV.", "The top had the program's warning on its electronic state: unconfirmed state."]}, "run_times": ["a search for a fragment's poses with the learned potential PET-MAD (110 atoms): 966 s on 16 vCPUs (Intel Xeon).", "a search for a step's saddles with the learned potential PET-MAD (110 atoms): 728 s on 16 vCPUs (AMD EPYC).", "rev-vdW-DF2 search for a saddle and its ends in our DFT code, with the learned potential PET-MAD choosing the steps, 2 runs (110 atoms): 1,465 to 4,504 s each on 16 vCPUs (AMD EPYC, Intel Xeon).", "rev-vdW-DF2 relaxation of a slab in our DFT code (90 atoms): 360 s on 16 vCPUs (AMD EPYC).", "rev-vdW-DF2 single point on a slab in our DFT code, with a search for lower electronic states, 4 runs (90 to 110 atoms): 38 to 9,352 s each on 16 vCPUs (AMD EPYC, Intel Xeon).", "r²SCAN+rVV10 single point on a slab in our DFT code, with a search for lower electronic states, 2 runs (90 to 110 atoms): 334 to 336 s each on 16 vCPUs (Intel Xeon).", "optB88-vdW single point on a slab in our DFT code, with a search for lower electronic states (90 atoms): 889 s on 16 vCPUs (AMD EPYC).", "RPBE single point on a slab in our DFT code, with a search for lower electronic states (90 atoms): 1,175 s on 16 vCPUs (AMD EPYC).", "searches for saddles and their ends with a learned potential, and not DFT (110 atoms): 25 s on one shared H100.", "rev-vdW-DF2 single point on a slab in our DFT code, with a search for lower electronic states (110 atoms): 1,726 s on 32 vCPUs (AMD EPYC).", "optB88-vdW single point on a slab in our DFT code, with a search for lower electronic states (110 atoms): 1,281 s on 32 vCPUs (Intel Xeon).", "RPBE single point on a slab in our DFT code, with a search for lower electronic states (110 atoms): 1,582 s on 32 vCPUs (Intel Xeon).", "rev-vdW-DF2 force constants of an adsorbate by finite differences in our DFT code, 4 runs (110 atoms): 1,101 to 1,930 s each on 16 vCPUs (AMD EPYC, Intel Xeon)."]}